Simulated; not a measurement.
{"formula": "KLi2SbCl6", "space_group": "R-3", "property": "relaxed structure and formation energy", "method": {"name": "r²SCAN+rVV10", "program": "dft"}, "notes": ["A learned potential took the relaxation's first steps, and DFT finished it. No distortion of lower symmetry was looked for, except any that an order of spins or orbitals brings, so the crystal may be unstable against one.", "The values with spin–orbit coupling rest on a further run, with no atom moved. All the others leave it out.", "The hull is built from a list of measured and predicted phases of these elements, in the same method. Most of those were relaxed by a learned potential and then loosely by DFT, which in a few left the potential's cell as it was.", "The formation energy is relative to bcc K, bcc Li, rhombohedral Sb and Cl₂ molecules.", "Our list of phases has no other structure of this formula, so none was compared.", "The gap of a halide in r²SCAN+rVV10 is typically 25 to 35% too narrow, by our tests.", "With spin–orbit coupling a gap in r²SCAN+rVV10 is usually too narrow, so it needn't be nearer the real one than the gap without."], "values": {"formation_energy_eV_per_atom": -1.724, "energy_above_hull_meV_per_atom": 41, "cohesive_energy_eV_per_atom": 3.21, "band_gap_eV": 3.62, "gap_is_direct": false, "least_direct_gap_eV": 3.65, "density_g_per_cm3": 2.37, "volume_Å3_per_atom": 27.12, "magnetic_order": "none", "formation_energy_with_spin_orbit_eV_per_atom": -1.719, "band_gap_with_spin_orbit_eV": 3.48, "least_direct_gap_with_spin_orbit_eV": 3.51, "dimensions_of_bonding": 3, "is_polar": false, "nearest_neighbours_Å": {"Li–Cl": 2.52, "Sb–Cl": 2.66, "K–Cl": 3.11}, "neighbours": {"K": "6 Cl at 3.11 Å", "Li": "6 Cl (3 at 2.52 and 3 at 2.65 Å) [LiCl₆ octahedron, angles 86 to 95°]", "Sb": "6 Cl at 2.66 Å [SbCl₆ octahedron, angles 87 to 93°]", "Cl": "2 Li at 2.52 and 2.65 Å, 1 Sb at 2.66 Å and 1 K at 3.11 Å"}, "shortest_distances_of_other_pairs_Å": {"Li–Sb": 3.76, "Li–Li": 3.76, "K–Li": 3.81}, "lowest_mixture_of_other_formulas": [{"formula": "LiCl", "space_group": "Fm-3m", "share_of_atoms": 0.4, "formation_energy_eV_per_atom": -2.126, "structure_is_from": "the Materials Project"}, {"formula": "K2SbCl5", "space_group": "P2_1/c", "share_of_atoms": 0.4, "formation_energy_eV_per_atom": -1.736, "structure_is_from": "the Materials Project"}, {"formula": "SbCl3", "space_group": "Pnma", "share_of_atoms": 0.2, "formation_energy_eV_per_atom": -1.099, "structure_is_from": "the Materials Project"}], "energy_above_that_mixture_meV_per_atom": 41}, "structure": {"cell": {"a": 6.508, "c": 22.186}, "sites": [["K", "3a", 0, 0, 0], ["Li", "6c", 0, 0, 0.1718], ["Sb", "3b", 0, 0, 0.5], ["Cl", "18f", -0.0007, 0.3425, 0.565]], "relaxed_in": "r²SCAN+rVV10", "before_relaxation": {"source": "a calculated one from the Alexandria database", "space_group": "R-3", "cell": {"a": 6.634, "c": 22.748}, "sites": [["K", "3a", 0, 0, 0], ["Li", "6c", 0, 0, 0.1731], ["Sb", "3b", 0, 0, 0.5], ["Cl", "18f", 0.0014, 0.3407, 0.5635]]}}, "notes_on_the_results": {"notes": ["Through its 6 Cl, Li shares edges with 3 Li and 3 Sb. Through its 6 Cl, Sb shares edges with 6 Li. That count leaves out K.", "No moments survive from a start with parallel spins.", "The band gap is indirect, from a point near k = (0.2, −0.03, 1.33) to the zone-boundary point k = (0, 0, 1.5). At their nearest, the two edges' k-points lie 0.21 Å⁻¹ apart. The least direct gap lies at the zone-boundary point k = (0, 0, 1.5). Here k is in the reciprocal axes of the conventional cell."], "on_the_method": {"known_error": "On compounds with a large volume per atom in our tests, it missed measured formation enthalpies by 0.06 eV per atom and volumes by 1.7% on average. Its competing phases and elements may have used any of our builds. Put on one zero, their energies agreed within 0.13 meV per atom in nine of ten, but about one magnetic run in fifty ended in another state."}}, "run_times": {"relaxation_and_ground_state": ["The learned potential PET-MAD, first guess at the structure, which DFT may not use (10 atoms): 12 s on 4 vCPUs (AMD EPYC).", "r²SCAN+rVV10 single point, 3 runs (10 atoms): from 7 s (25 k-points) to 17 s (196 k-points) on 4 vCPUs (Intel Xeon), summing to 35 s.", "r²SCAN+rVV10 relaxation (10 atoms, 36 k-points, 5 steps): 15 s on 4 vCPUs (Intel Xeon).", "r²SCAN+rVV10 single point with band energies, 2 runs (10 atoms, 36 k-points): 13 s (bands at 37 k-points) and 16 s (bands at 26 k-points) on 4 vCPUs (Intel Xeon).", "r²SCAN+rVV10+SOC single point with band energies, 2 runs (10 atoms, 25 k-points): 8 s (with a search for the band edges over many further k-points) and 10 s (bands at 8 k-points) on 16 vCPUs (Intel Xeon).", "Together these used 11 vCPU-minutes."]}}